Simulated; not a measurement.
{"formula": "Sc2ZrRh5Si2", "space_group": "P4/mbm", "property": "Bader charges", "method": {"name": "r²SCAN, with Bader's analysis of the density", "program": "our DFT code", "known_error": "In our tests on over 100 crystals, our DFT code's and VASP's mean charges of an element differed by 0.01 e in the median, and by about 0.3 e at most, in perchlorates, where our DFT code's match a calculation with all the electrons."}, "notes": ["Sites are numbered by element in the order of the structure's list, and are given only where an element's atoms differ by 0.05 e or more.", "A Bader charge is not an oxidation state: in a salt it's usually smaller, and in an alloy it also counts how the atoms share the space.", "Our own script averages the atoms' charges, and gives any maximum of the density on a bond between two like atoms of a non-metal or metalloid to those atoms.", "Electrons between the atoms, as in an electride, count as an atom's unless the density has a maximum there."], "values": {"mean_charges_e": {"Sc": 1.68, "Zr": 1.66, "Rh": -1.22, "Si": 0.54}, "charges_of_unlike_sites_e": {"Rh1": -1.1, "Rh2": -1.25}, "mean_basin_volumes_Å3": {"Sc": 10.6, "Zr": 13.2, "Rh": 20.2, "Si": 11.1}}, "structure": {"cell": {"a": 9.461, "c": 3.514}, "sites": [["Sc", "4g", 0.172, 0.672, 0], ["Zr", "2a", 0, 0, 0], ["Rh", "2c", 0, 0.5, 0.5], ["Rh", "8j", 0.0713, 0.2135, 0.5], ["Si", "4g", 0.3749, 0.8749, 0]], "relaxed_in": "r²SCAN", "starting_structure": "a calculated one from the Alexandria database"}, "ground_state": {"method": "r²SCAN", "program": "our DFT code", "energy_above_hull_meV_per_atom": 16, "magnetic_order": "none"}, "run_times": {"this_property": ["Our DFT code, r²SCAN single point with Bader charges (20 atoms, 288 k-points): 36 s on 16 vCPUs (Intel Xeon)."]}}